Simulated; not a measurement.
{"formula": "K3Sm2DyS6", "space_group": "C2/m", "property": "band gap", "method": {"name": "HSE06, without phonons or spin–orbit coupling", "program": "our DFT code", "known_error": "In our tests on six semiconductors with 4f electrons in the core, HSE06's gap was narrower than the measured one, mostly an edge of absorption, by 0.35 eV on average and by up to 0.6."}, "notes": ["HSE06's band edges were sought on its k-mesh, at points where the ground state's bands lie at or near their edges, and where its own levels pointed to a narrower gap. So a place that symmetry doesn't fix is usually taken from those bands, and is only rough.", "Real 4f levels can lie within the gap, and absorb light below it.", "Coordinates of k are in the reciprocal axes of the conventional cell.", "The remaining notes are on the crystal's structure and ground state.", "Sm and Dy are calculated as trivalent, with their 4f electrons held in the core, so those moments and levels are left out. Their PAW files are pslibrary's, regenerated with an added f projector that was set by agreement with VASP.", "Sm's empty 4f level may really lie below the conduction band, and narrow the gap."], "values": {"band_gap_eV": 3.16, "gap_type": "indirect", "valence_top_at": "Γ", "conduction_bottom_at": "zone-boundary point k = (0, 1, 0)", "least_direct_gap_eV": 3.55, "least_direct_gap_at": "near k = (0, 0.89, 0)"}, "structure": {"cell": {"a": 7.065, "b": 12.237, "c": 7.647, "beta": 107.94}, "sites": [["K", "2a", 0, 0, 0], ["K", "4g", 0, 0.3326, 0], ["Sm", "4h", 0, 0.1666, 0.5], ["Dy", "2d", 0, 0.5, 0.5], ["S", "4i", 0.2411, 0, 0.707], ["S", "8j", 0.2329, 0.336, 0.7069]], "relaxed_in": "r²SCAN+rVV10", "starting_structure": "a calculated one from the Alexandria database"}, "ground_state": {"method": "r²SCAN+rVV10", "program": "our DFT code", "energy_above_hull_meV_per_atom": 1, "band_gap_eV": 2.57, "magnetic_order_without_4f_moments": "none"}, "run_times": {"this_property": ["Our DFT code, HSE06 single point with band energies (12 atoms, 36 k-points, bands at 4 k-points): 3.5 min on 16 vCPUs (Intel Xeon)."]}}